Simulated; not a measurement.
{"material": "amorphous SiO₂/largely crystalline HfO₂ with an oxide layer of 50% Ag and 50% V", "family": "dipole layers between amorphous silica and largely crystalline hafnia", "design": {"dopant": "Ag", "codopant": "V", "share": 50}, "added_cations_1e14_per_cm2": {"Ag": 3.63, "V": 3.63}, "method": "Learned potentials made this structure. NEP89 quenched the two films, and PET-MAD relaxed them, and then, with every mass set to 25 u, melted the middle of the stack at 5000 K, held it at 3200 K for 4.5 ps, cooled it to 1400 K in 9 ps and then to 100 K, and relaxed it. r²SCAN at 500 eV (PAW, Γ point, dipole correction) then relaxed it for up to 12 steps, towards 0.12 eV/Å. Atoms tagged 0 stayed where the potentials put them, and those tagged 2 moved as one body. The undoped stacks' and crystalline oxides' values were calculated beforehand in the DFT code, with the same PAW files. A threshold shift is the vacuum step of a blank, which is the same stack with a layer of HfO₂, less this stack's.", "check_against_measurements": "This method missed its check: for six elements, differences between mean shifts were 0.32 V off, where 0.25 was allowed and predicting no change gives 0.44. That supports a large change's direction, and not its size. The other quantities are unchecked. No measured shift was compared for Ag. No measured shift was compared for V.", "limits": "There is no silicon channel, gate metal or fixed charge, and the layer was put at the interface by hand. The potentials have no explicit long-range electrostatics. PET-MAD's energies favour large dipoles more than r²SCAN's do, so it probably exaggerates differences between layers. The slab's free faces can set its gap. The melt's height is fixed by an assumed volume for each oxide, which the added thickness mostly repeats.", "note": "This is one small glass. Its step scatters from glass to glass by 0.6 to 1.2 V, depending on the layer, so only the mean of many is a prediction. A state's shares are as the DFT code divides it among the atoms, and another division would give other shares.", "zero_of_the_shifts": "The blank only adds HfO₂ to HfO₂, which should shift nothing, yet its vacuum step lies 0.26 ± 0.05 V from that of the stack with no layer, for an unknown cause. So the zero of these shifts is unsure by about that much, and those from the blank were mostly more negative than the measured ones.", "threshold_shift_of_all_cells_V": {"mean": -0.588, "standard_error": 0.077, "cells": 123, "mean_from_the_stack_with_no_layer": -0.32}, "r2SCAN": {"vacuum_step_hafnia_less_silica_eV": -2.225, "slab_gap_eV": 1.676, "highest_filled_state_shares": {"O": 0.56, "Si": 0.03, "Hf": 0.0, "Ag": 0.4, "V": 0.01}, "lowest_empty_state_shares": {"O": 0.27, "Si": 0.01, "Hf": 0.02, "Ag": 0.01, "V": 0.69}, "threshold_shift_V": 1.257, "largest_force_left_eV_per_angstrom": 0.111, "dopants": {"Ag": {"effective_coordination_number": 3.0, "oxygen_bond_angstrom": 2.249, "share_of_its_oxygens_on_Si": 0.09, "share_of_its_oxygens_on_Hf": 0.55}, "V": {"effective_coordination_number": 3.82, "oxygen_bond_angstrom": 1.706, "share_of_its_oxygens_on_Si": 0.2, "share_of_its_oxygens_on_Hf": 0.47}}, "Si_O_Si_bridges": 44, "oxygens_on_one_Si": 8, "O_O_bonds": 0}, "structure_from_the_learned_potentials": {"cell_angstrom": [10.5, 10.5, 29.0], "elements": "O O O Si O O Si O O Si Si Si O O Si Si O Si O Si O Si Si Si O O Si O Si O O O Si Si O O Si O O Si O O Si O O O O O O O O O O Si O Si Si O O Si O O O O O O O O Si O O O O Hf Hf O O O O O O O O Hf Hf O O Hf O O O Hf O O O O Hf Hf O O O O Hf O Hf O O O Hf O Hf Hf O O O O O Hf Hf Hf O O O Hf Hf O O Hf O Hf O O O Hf O Hf O O O O Hf O Hf O Ag O V V Ag O Ag O O O O V O V O O O O O Ag", "tags": "01101111001111000100001000001101110101111011110100001100111001111000101021211221222121121211111111222211122221221211122112212211122222112112221111111111111111111111", "positions_angstrom": [[9.99, 1.163, 5.343], [7.201, 0.866, 11.207], [4.656, 10.307, 13.294], [6.334, 0.602, 7.133], [10.457, 8.113, 9.22], [7.981, 5.359, 12.271], [8.018, 3.823, 11.772], [0.569, 9.453, 11.312], [8.33, 4.993, 7.836], [7.31, 4.896, 9.1], [0.191, 1.485, 9.132], [4.417, 8.504, 9.914], [8.457, 9.27, 10.307], [0.86, 2.408, 10.281], [10.016, 8.405, 7.724], [2.273, 7.023, 6.953], [2.165, 5.665, 6.055], [7.989, 6.683, 11.365], [5.89, 4.426, 8.42], [10.462, 2.546, 6.133], [2.137, 4.033, 8.125], [7.879, 7.685, 5.91], [4.11, 5.818, 11.494], [8.198, 4.75, 6.219], [9.816, 9.944, 7.223], [5.176, 10.099, 6.581], [4.969, 8.501, 6.803], [7.59, 0.715, 6.115], [5.348, 3.227, 12.754], [7.4, 6.323, 9.896], [8.616, 7.689, 7.348], [5.152, 4.738, 12.119], [0.599, 3.592, 11.328], [9.876, 8.59, 10.631], [2.608, 6.528, 8.478], [7.622, 3.758, 10.2], [9.007, 10.452, 5.898], [1.374, 3.371, 12.776], [3.443, 4.939, 10.322], [7.852, 0.251, 9.91], [2.782, 0.384, 11.455], [3.49, 7.952, 6.359], [2.539, 6.701, 14.114], [9.508, 7.248, 11.447], [9.205, 1.088, 9.552], [4.744, 2.006, 11.866], [8.546, 9.016, 5.146], [9.562, 3.39, 11.848], [6.987, 0.029, 8.498], [0.841, 7.789, 7.003], [8.214, 6.169, 5.376], [1.482, 3.083, 5.772], [3.067, 6.325, 12.63], [4.393, 0.403, 11.806], [6.249, 7.796, 6.065], [5.566, 3.624, 7.021], [2.21, 5.143, 9.316], [4.725, 7.168, 10.815], [1.263, 0.252, 9.144], [2.477, 4.132, 6.54], [10.492, 2.224, 7.715], [6.998, 3.079, 12.797], [5.002, 9.845, 10.671], [2.808, 8.788, 9.89], [2.828, 5.485, 15.134], [5.664, 2.043, 7.333], [4.088, 3.887, 6.392], [4.992, 8.235, 8.392], [1.878, 9.992, 10.454], [6.736, 4.058, 5.972], [0.945, 4.925, 10.39], [9.41, 3.754, 5.789], [3.6, 0.456, 21.84], [9.069, 0.341, 19.555], [2.188, 5.713, 22.325], [5.534, 0.755, 18.917], [8.079, 4.426, 17.978], [8.809, 2.214, 23.804], [8.81, 9.21, 23.805], [2.731, 4.238, 17.96], [1.073, 0.463, 22.039], [6.324, 3.964, 22.04], [0.751, 9.214, 23.851], [1.126, 5.62, 18.319], [10.104, 0.462, 23.432], [2.562, 0.42, 18.051], [4.807, 5.959, 19.476], [2.189, 9.213, 22.325], [6.85, 2.165, 16.818], [8.81, 5.714, 23.807], [2.254, 7.273, 18.153], [1.634, 2.218, 17.95], [8.205, 2.217, 20.088], [8.075, 10.414, 17.874], [2.342, 5.632, 20.213], [5.728, 7.19, 14.481], [6.456, 5.527, 18.298], [9.024, 4.045, 19.663], [8.852, 7.457, 21.847], [3.559, 9.211, 23.798], [8.852, 0.458, 21.848], [0.75, 2.214, 23.852], [4.853, 9.046, 14.774], [5.327, 9.476, 16.608], [3.42, 7.483, 19.707], [6.325, 0.465, 22.039], [3.599, 3.96, 21.842], [1.071, 3.963, 22.037], [4.852, 7.463, 23.426], [0.351, 3.701, 18.799], [7.44, 9.214, 22.332], [2.187, 2.214, 22.324], [7.531, 9.262, 20.199], [5.998, 2.213, 23.853], [7.276, 7.441, 18.206], [10.245, 1.425, 14.293], [10.034, 9.017, 19.538], [4.852, 0.462, 23.425], [10.104, 3.962, 23.431], [3.89, 4.021, 15.861], [2.802, 2.258, 19.928], [1.074, 7.462, 22.038], [6.325, 7.464, 22.041], [3.752, 4.163, 19.737], [4.852, 3.963, 23.426], [5.999, 5.712, 23.854], [10.094, 6.035, 19.54], [6.426, 9.352, 18.231], [4.73, 3.268, 14.25], [7.439, 2.214, 22.331], [3.557, 2.211, 23.795], [3.559, 5.714, 23.796], [0.752, 5.712, 23.851], [10.104, 7.462, 23.43], [4.758, 8.936, 19.367], [8.767, 7.548, 19.762], [3.601, 7.459, 21.84], [7.613, 5.644, 20.215], [2.394, 9.21, 20.272], [8.849, 3.961, 21.848], [7.439, 5.714, 22.333], [5.999, 9.215, 23.853], [3.61, 0.203, 19.662], [7.145, 9.289, 14.437], [8.575, 0.872, 12.872], [7.115, 7.753, 12.226], [7.243, 7.713, 13.97], [5.656, 2.195, 17.91], [8.345, 3.507, 15.914], [5.379, 4.994, 16.713], [0.968, 9.272, 17.681], [10.299, 8.623, 15.863], [0.02, 1.179, 18.472], [4.176, 2.305, 17.09], [5.616, 3.562, 19.071], [10.223, 7.085, 15.334], [0.9, 6.868, 14.065], [0.645, 2.864, 14.39], [10.05, 4.024, 14.736], [0.074, 6.057, 16.656], [3.142, 8.095, 14.666], [8.558, 6.84, 14.745], [1.731, 2.743, 15.879], [9.139, 0.528, 16.013]]}, "structure_after_r2SCAN": {"cell_angstrom": [10.5, 10.5, 29.0], "elements": "O O O Si O O Si O O Si Si Si O O Si Si O Si O Si O Si Si Si O O Si O Si O O O Si Si O O Si O O Si O O Si O O O O O O O O O O Si O Si Si O O Si O O O O O O O O Si O O O O Hf Hf O O O O O O O O Hf Hf O O Hf O O O Hf O O O O Hf Hf O O O O Hf O Hf O O O Hf O Hf Hf O O O O O Hf Hf Hf O O O Hf Hf O O Hf O Hf O O O Hf O Hf O O O O Hf O Hf O Ag O V V Ag O Ag O O O O V O V O O O O O Ag", "tags": "01101111001111000100001000001101110101111011110100001100111001111000101021211221222121121211111111222211122221221211122112212211122222112112221111111111111111111111", "positions_angstrom": [[9.99, 1.163, 5.343], [7.159, 0.832, 11.205], [4.591, 10.476, 13.171], [6.334, 0.602, 7.133], [10.461, 8.103, 9.219], [7.944, 5.413, 12.249], [8.018, 3.877, 11.762], [0.578, 9.464, 11.31], [8.33, 4.993, 7.836], [7.31, 4.896, 9.1], [0.154, 1.496, 9.125], [4.394, 8.537, 9.88], [8.486, 9.294, 10.276], [0.828, 2.438, 10.251], [10.016, 8.405, 7.724], [2.273, 7.023, 6.953], [2.165, 5.665, 6.055], [7.973, 6.72, 11.32], [5.89, 4.426, 8.42], [10.462, 2.546, 6.133], [2.137, 4.033, 8.125], [7.879, 7.685, 5.91], [4.088, 5.858, 11.423], [8.198, 4.75, 6.219], [9.816, 9.944, 7.223], [5.176, 10.099, 6.581], [4.969, 8.501, 6.803], [7.59, 0.715, 6.115], [5.331, 3.289, 12.611], [7.391, 6.335, 9.862], [8.616, 7.689, 7.348], [5.176, 4.824, 12.04], [0.584, 3.661, 11.244], [9.889, 8.6, 10.622], [2.608, 6.528, 8.478], [7.632, 3.766, 10.198], [9.007, 10.452, 5.898], [1.436, 3.482, 12.644], [3.426, 4.929, 10.293], [7.837, 0.255, 9.9], [2.762, 0.483, 11.336], [3.49, 7.952, 6.359], [2.396, 6.805, 13.932], [9.489, 7.273, 11.446], [9.163, 1.141, 9.562], [4.753, 2.11, 11.656], [8.546, 9.016, 5.146], [9.572, 3.476, 11.836], [6.987, 0.029, 8.498], [0.841, 7.789, 7.003], [8.214, 6.169, 5.376], [1.482, 3.083, 5.772], [2.99, 6.359, 12.5], [4.376, 0.512, 11.659], [6.249, 7.796, 6.065], [5.566, 3.624, 7.021], [2.202, 5.155, 9.286], [4.709, 7.211, 10.779], [1.202, 0.251, 9.121], [2.477, 4.132, 6.54], [10.492, 2.224, 7.715], [6.978, 3.121, 12.758], [4.976, 9.9, 10.585], [2.783, 8.807, 9.867], [2.685, 5.631, 15.0], [5.664, 2.043, 7.333], [4.088, 3.887, 6.392], [4.992, 8.235, 8.392], [1.856, 10.017, 10.417], [6.736, 4.058, 5.972], [0.901, 4.987, 10.312], [9.41, 3.754, 5.789], [3.58, 0.607, 21.466], [9.03, 0.483, 19.182], [2.167, 5.864, 21.951], [5.508, 0.902, 18.604], [8.037, 4.559, 17.61], [8.788, 2.365, 23.43], [8.79, 9.361, 23.431], [2.692, 4.392, 17.644], [1.052, 0.614, 21.665], [6.303, 4.116, 21.666], [0.73, 9.365, 23.477], [1.093, 5.775, 17.975], [10.084, 0.614, 23.058], [2.528, 0.55, 17.714], [4.769, 6.121, 19.098], [2.168, 9.364, 21.951], [6.76, 2.287, 16.436], [8.789, 5.866, 23.433], [2.227, 7.419, 17.773], [1.607, 2.361, 17.672], [8.15, 2.365, 19.725], [7.988, 10.593, 17.527], [2.315, 5.791, 19.852], [5.502, 7.283, 14.259], [6.433, 5.683, 17.935], [8.984, 4.191, 19.285], [8.831, 7.608, 21.473], [3.538, 9.362, 23.424], [8.832, 0.609, 21.474], [0.73, 2.365, 23.478], [4.68, 9.153, 14.583], [5.149, 9.592, 16.405], [3.38, 7.638, 19.337], [6.304, 0.616, 21.665], [3.578, 4.111, 21.467], [1.05, 4.114, 21.663], [4.831, 7.614, 23.052], [0.299, 3.858, 18.426], [7.42, 9.365, 21.958], [2.166, 2.365, 21.95], [7.505, 9.394, 19.841], [5.978, 2.364, 23.479], [7.259, 7.589, 17.829], [10.311, 1.495, 14.052], [9.988, 9.157, 19.091], [4.831, 0.613, 23.051], [10.084, 4.113, 23.057], [3.799, 4.151, 15.614], [2.749, 2.408, 19.601], [1.053, 7.613, 21.664], [6.305, 7.616, 21.667], [3.742, 4.326, 19.382], [4.831, 4.114, 23.052], [5.978, 5.864, 23.48], [10.076, 6.172, 19.22], [6.381, 9.479, 17.919], [4.624, 3.297, 14.062], [7.418, 2.365, 21.957], [3.536, 2.362, 23.421], [3.538, 5.865, 23.422], [0.731, 5.863, 23.477], [10.084, 7.613, 23.056], [4.74, 9.082, 19.088], [8.75, 7.686, 19.378], [3.58, 7.61, 21.466], [7.578, 5.793, 19.845], [2.353, 9.356, 19.904], [8.829, 4.112, 21.474], [7.419, 5.865, 21.959], [5.978, 9.366, 23.478], [3.584, 0.344, 19.314], [6.966, 9.362, 14.298], [8.615, 0.901, 12.763], [7.063, 7.824, 12.095], [7.057, 7.788, 13.831], [5.644, 2.347, 17.611], [8.25, 3.518, 15.518], [5.323, 5.119, 16.402], [1.021, 9.438, 17.175], [10.14, 8.782, 15.522], [-0.019, 1.329, 18.15], [4.124, 2.459, 16.877], [5.609, 3.726, 18.772], [10.063, 7.216, 15.054], [0.756, 6.935, 13.817], [0.649, 2.963, 14.19], [10.042, 4.113, 14.546], [-0.062, 6.255, 16.406], [2.946, 8.236, 14.442], [8.38, 6.907, 14.578], [1.753, 2.85, 15.635], [9.117, 0.586, 15.682]]}, "run_times": ["melt and quench of 2 cells with the learned potential PET-MAD, 64 runs (164 atoms): 2,254 to 5,257 s each on 4 vCPUs (AMD EPYC, Intel Xeon).", "r²SCAN relaxation, 126 runs (164 atoms): 85 to 1,202 s each on 16 vCPUs (AMD EPYC, Intel Xeon).", "HSE06 single point, 4 runs (164 atoms): 884 to 1,703 s each on 16 vCPUs (Intel Xeon)."]}